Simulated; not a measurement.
{"series": "Wet etching of SiF₃–SiH₃, with 3 further water molecules", "what_changes": "the etchant", "about": "These values are gathered from the members' own records, and the series may have further members that aren't given here. A pair of members is compared in the methods that have both. The methods disagree on it if two put it in opposite orders, each by more than any stated margin, and it's otherwise too close to tell if one is within that margin. Signs are counted likewise. A percentage is null where the mean size is within the margin. Agreement between methods doesn't show that they're right.", "quantities": [{"quantity": "the free-energy barrier at 25 °C, in kJ/mol, as the largest rise from the separate reactants, their complex or an intermediate", "methods_and_checks": ["Each cluster is a free molecule, whose name gives the bond that breaks after a dash, or as atoms 1 and 2 of its SMILES, and one step's rate isn't a film's etch rate. The functionals' values are def2-TZVPD single points by PySCF 2.15.1, in SMD water unless another continuum is named, on B3LYP-D4's structures, which a learned potential proposed, and with B3LYP-D4's vibrations. Any CCSD(T) is Psi4 1.11's DLPNO, with MP2's correction to the basis limit and ωB97M-V's solvation. The separate reactants are the cluster alone, and the etchant with its waters, each at 1 mol/L but for water, which is pure. Every method's barrier is along the path whose top is the lowest found by ωB97M-V, though it may start from a minimum beside that path, and every method's highest free energy is on that same path, which needn't be the lowest by the other methods. These calculations missed their check against measurements. ωB97M-V's barriers are 13 kJ/mol (17%) off on average for molecules in water, and order 49 of 53 clearly different pairs rightly, but its differences are about as far off as the measured ones are large. Against films' etch rates it's 27 kJ/mol (30%) off for Si, Ge and their compounds, and 44 (54%) too low for metals' oxides. It orders only 24 of 35 clear pairs of films rightly, and wrongly makes nitride faster than silica in dilute HF, and Ge slower than Si in H₂O₂.", {"for": ["OH⁻", "H₃O⁺ (hydrolysis)", "water, helped by H₃PO₄", "water, helped by NH₃", "OH⁻ with N(CH₃)₄⁺"], "about": "Water's own path also runs in such a bath, so a barrier above water's doesn't mean that this etchant slows the step."}, {"for": ["H₃O⁺ (hydrolysis)"], "about": "H₃O⁺ has to stay beside the bond, and one of its own few waters attacks, so its barrier is probably higher than in a bath. "}, {"for": ["HF with H₃O⁺", "F⁻ with NH₄⁺", "HF₂⁻ with NH₄⁺", "OH⁻ with N(CH₃)₄⁺", "H₂O₂ with HF, as an oxidant", "H₂O₂ with F⁻, as an oxidant", "H₂O₂ with NH₃, as an oxidant", "H₂O₂ with HCl, as an oxidant", "peracetic acid with HF, as an oxidant", "H₂SO₅, as an oxidant"], "about": "The etchant's parts start together, and the cost of bringing them together from a dilute bath is left out."}, {"for": ["H₂O₂, as an oxidant", "HO₂⁻, as an oxidant", "peracetic acid, as an oxidant", "H₂O₂ with HF, as an oxidant", "H₂O₂ with F⁻, as an oxidant", "H₂O₂ with NH₃, as an oxidant", "H₂O₂ with HCl, as an oxidant", "peracetic acid with HF, as an oxidant", "H₂SO₅, as an oxidant"], "about": "In our oxidations by peroxides, ωB97M-V is on average 14 kJ/mol (about 12% of the barrier) above CCSD(T) at 100 highest saddles whose O–O is over 1.7 Å, by up to 49, but on average level with it at 292 shorter ones. So a barrier with a long O–O is probably too high, and its choice between two mechanisms with unlike O–O lengths is unreliable."}, {"for": ["H₂O₂, as an oxidant", "HO₂⁻, as an oxidant", "peracetic acid, as an oxidant", "H₂O₂ with HF, as an oxidant", "H₂O₂ with F⁻, as an oxidant", "H₂O₂ with NH₃, as an oxidant", "H₂O₂ with HCl, as an oxidant", "peracetic acid with HF, as an oxidant", "H₂SO₅, as an oxidant", "ClO⁻, as an oxidant"], "about": "The products' complex is the lowest oxidised form that was found, which may lie further steps beyond the last saddle."}, {"for": ["ClO⁻, as an oxidant"], "about": "The search sought only the transfer of the oxidant's O, and not of its Cl, which may be much faster."}], "members": [{"member": "water", "note": "Associative.", "ωB97M-V": 99.2, "PBE0-D3(BJ)": 96.1, "r²SCAN-D4": 87.8, "LC-ωPBE-D3(BJ)": 112.7, "CCSD(T)": 115.0, "ωB97M-V in C-PCM": 114.6}, {"member": "OH⁻", "note": "Associative.", "ωB97M-V": 72.4, "PBE0-D3(BJ)": 71.6, "r²SCAN-D4": 68.3, "LC-ωPBE-D3(BJ)": 91.6, "CCSD(T)": 76.0, "ωB97M-V in C-PCM": 67.6}, {"member": "H₃O⁺ (hydrolysis)", "note": "Associative.", "PBE0-D3(BJ)": 167.7, "r²SCAN-D4": 157.9, "LC-ωPBE-D3(BJ)": 184.6, "CCSD(T)": 185.0, "ωB97M-V in C-PCM": 202.8}, {"member": "HF", "note": "Associative. Its record lists a doubt.", "ωB97M-V": 102.9, "PBE0-D3(BJ)": 106.4, "r²SCAN-D4": 94.1, "LC-ωPBE-D3(BJ)": 121.4, "CCSD(T)": 111.9, "ωB97M-V in C-PCM": 114.2}, {"member": "F⁻", "note": "Associative.", "ωB97M-V": 74.4, "PBE0-D3(BJ)": 77.1, "r²SCAN-D4": 66.9, "LC-ωPBE-D3(BJ)": 91.4, "CCSD(T)": 82.0, "ωB97M-V in C-PCM": 72.2}, {"member": "HF₂⁻", "note": "Associative.", "ωB97M-V": 58.4, "PBE0-D3(BJ)": 63.3, "r²SCAN-D4": 52.2, "LC-ωPBE-D3(BJ)": 77.1, "CCSD(T)": 69.9, "ωB97M-V in C-PCM": 64.1}, {"member": "HF with H₃O⁺", "note": "Associative. Its zero leaves out the coming together of HF and H₃O⁺ from a dilute bath, whose free energy is +21 kJ/mol by ωB97M-V at 1 mol/L, from three waters round each.", "ωB97M-V": 135.5, "PBE0-D3(BJ)": 142.3, "r²SCAN-D4": 130.1, "LC-ωPBE-D3(BJ)": 157.6, "CCSD(T)": 143.9, "ωB97M-V in C-PCM": 163.9}, {"member": "F⁻ with NH₄⁺", "note": "Associative. Its zero leaves out the coming together of F⁻ and NH₄⁺ from a dilute bath, whose free energy is −6 kJ/mol by ωB97M-V at 1 mol/L, from three waters round each.", "ωB97M-V": 81.6, "PBE0-D3(BJ)": 85.0, "r²SCAN-D4": 76.9, "LC-ωPBE-D3(BJ)": 99.0, "CCSD(T)": 85.4, "ωB97M-V in C-PCM": 85.5}, {"member": "HF₂⁻ with NH₄⁺", "note": "Associative. Its zero leaves out the coming together of HF₂⁻ and NH₄⁺ from a dilute bath, whose free energy is +11 kJ/mol by ωB97M-V at 1 mol/L, from three waters round each.", "ωB97M-V": 58.0, "PBE0-D3(BJ)": 66.2, "r²SCAN-D4": 52.8, "LC-ωPBE-D3(BJ)": 75.2, "CCSD(T)": 66.5, "ωB97M-V in C-PCM": 67.7}, {"member": "water, helped by H₃PO₄", "note": "Associative.", "ωB97M-V": 118.5, "PBE0-D3(BJ)": 114.8, "r²SCAN-D4": 105.2, "LC-ωPBE-D3(BJ)": 130.4, "ωB97M-V in C-PCM": 130.7}, {"member": "water, helped by NH₃", "note": "Associative.", "ωB97M-V": 74.5, "PBE0-D3(BJ)": 72.9, "r²SCAN-D4": 71.9, "LC-ωPBE-D3(BJ)": 91.1, "CCSD(T)": 75.4, "ωB97M-V in C-PCM": 73.9}, {"member": "OH⁻ with N(CH₃)₄⁺", "note": "Associative. Its zero leaves out the coming together of C₄H₁₂N⁺ and OH⁻ from a dilute bath, whose free energy is +6 kJ/mol by ωB97M-V at 1 mol/L, from three waters round each.", "ωB97M-V": 75.7, "PBE0-D3(BJ)": 75.5, "r²SCAN-D4": 72.2, "LC-ωPBE-D3(BJ)": 94.0, "ωB97M-V in C-PCM": 76.7}, {"member": "NH₂O⁻", "note": "Associative. Its record lists a doubt.", "ωB97M-V": 46.3, "PBE0-D3(BJ)": 48.4, "r²SCAN-D4": 45.1, "LC-ωPBE-D3(BJ)": 57.0, "CCSD(T)": 52.7, "ωB97M-V in C-PCM": 51.7}, {"member": "H₂O₂, as an oxidant", "note": "Oxidation in several steps.", "ωB97M-V": 63.0, "PBE0-D3(BJ)": 47.7, "r²SCAN-D4": 27.5, "LC-ωPBE-D3(BJ)": 80.8, "CCSD(T)": 65.4, "ωB97M-V in C-PCM": 73.1}, {"member": "HO₂⁻, as an oxidant", "note": "Oxidation in several steps.", "ωB97M-V": 66.2, "PBE0-D3(BJ)": 62.5, "r²SCAN-D4": 48.1, "LC-ωPBE-D3(BJ)": 70.8, "CCSD(T)": 77.2, "ωB97M-V in C-PCM": 70.3}, {"member": "peracetic acid, as an oxidant", "note": "Oxidation in several steps.", "ωB97M-V": 52.5, "PBE0-D3(BJ)": 39.0, "r²SCAN-D4": 27.9, "LC-ωPBE-D3(BJ)": 71.8, "ωB97M-V in C-PCM": 63.3}, {"member": "H₂O₂ with HF, as an oxidant", "note": "Oxidation in several steps. Its zero leaves out the coming together of HF and H₂O₂ from a dilute bath, whose free energy is +10 kJ/mol by ωB97M-V at 1 mol/L, from three waters round each.", "ωB97M-V": 65.3, "PBE0-D3(BJ)": 50.1, "r²SCAN-D4": 28.1, "LC-ωPBE-D3(BJ)": 81.7, "CCSD(T)": 65.3, "ωB97M-V in C-PCM": 76.3}, {"member": "H₂O₂ with F⁻, as an oxidant", "note": "Oxidation in several steps. Its zero leaves out the coming together of F⁻ and H₂O₂ from a dilute bath, whose free energy is −6 kJ/mol by ωB97M-V at 1 mol/L, from three waters round each.", "ωB97M-V": 62.4, "PBE0-D3(BJ)": 52.3, "LC-ωPBE-D3(BJ)": 80.2, "ωB97M-V in C-PCM": 67.8}, {"member": "H₂O₂ with NH₃, as an oxidant", "note": "Oxidation in several steps. Its zero leaves out the coming together of NH₃ and H₂O₂ from a dilute bath, whose free energy is +3 kJ/mol by ωB97M-V at 1 mol/L, from three waters round each. Its record lists a doubt.", "ωB97M-V": 37.7, "PBE0-D3(BJ)": 36.2, "r²SCAN-D4": 29.5, "LC-ωPBE-D3(BJ)": 56.0, "CCSD(T)": 40.9, "ωB97M-V in C-PCM": 37.7}, {"member": "H₂O₂ with HCl, as an oxidant", "note": "Oxidation in several steps. Its zero leaves out the coming together of Cl⁻, H₃O⁺ and H₂O₂ from a dilute bath, whose free energy is +42 kJ/mol by ωB97M-V at 1 mol/L, from three waters round each.", "ωB97M-V": 64.1, "PBE0-D3(BJ)": 55.9, "r²SCAN-D4": 36.9, "LC-ωPBE-D3(BJ)": 76.2, "CCSD(T)": 67.1, "ωB97M-V in C-PCM": 73.1}, {"member": "peracetic acid with HF, as an oxidant", "note": "Oxidation in several steps. Its zero leaves out the coming together of C₂H₄O₃ and HF from a dilute bath, whose free energy is +7 kJ/mol by ωB97M-V at 1 mol/L, from three waters round each.", "ωB97M-V": 50.8, "PBE0-D3(BJ)": 38.9, "r²SCAN-D4": 21.8, "LC-ωPBE-D3(BJ)": 67.1, "ωB97M-V in C-PCM": 60.1}, {"member": "H₂SO₅, as an oxidant", "note": "Oxidation in several steps. Its zero leaves out the coming together of HSO₅⁻ and H₃O⁺ from a dilute bath, whose free energy is +20 kJ/mol by ωB97M-V at 1 mol/L, from three waters round each.", "ωB97M-V": 73.1, "PBE0-D3(BJ)": 62.5, "r²SCAN-D4": 48.1, "LC-ωPBE-D3(BJ)": 87.4, "ωB97M-V in C-PCM": 88.7}, {"member": "ClO⁻, as an oxidant", "note": "Oxidation in several steps. Its record lists a doubt.", "ωB97M-V": 60.2, "PBE0-D3(BJ)": 57.3, "LC-ωPBE-D3(BJ)": 64.6, "CCSD(T)": 68.7, "ωB97M-V in C-PCM": 61.3}]}, {"quantity": "the path's highest free energy above the separate reactants at 25 °C, in kJ/mol", "methods_and_checks": ["Each cluster is a free molecule, whose name gives the bond that breaks after a dash, or as atoms 1 and 2 of its SMILES, and one step's rate isn't a film's etch rate. The functionals' values are def2-TZVPD single points by PySCF 2.15.1, in SMD water unless another continuum is named, on B3LYP-D4's structures, which a learned potential proposed, and with B3LYP-D4's vibrations. Any CCSD(T) is Psi4 1.11's DLPNO, with MP2's correction to the basis limit and ωB97M-V's solvation. The separate reactants are the cluster alone, and the etchant with its waters, each at 1 mol/L but for water, which is pure. Every method's barrier is along the path whose top is the lowest found by ωB97M-V, though it may start from a minimum beside that path, and every method's highest free energy is on that same path, which needn't be the lowest by the other methods. These calculations missed their check against measurements. ωB97M-V's barriers are 13 kJ/mol (17%) off on average for molecules in water, and order 49 of 53 clearly different pairs rightly, but its differences are about as far off as the measured ones are large. Against films' etch rates it's 27 kJ/mol (30%) off for Si, Ge and their compounds, and 44 (54%) too low for metals' oxides. It orders only 24 of 35 clear pairs of films rightly, and wrongly makes nitride faster than silica in dilute HF, and Ge slower than Si in H₂O₂.", {"for": ["OH⁻", "H₃O⁺ (hydrolysis)", "water, helped by H₃PO₄", "water, helped by NH₃", "OH⁻ with N(CH₃)₄⁺"], "about": "Water's own path also runs in such a bath, so a barrier above water's doesn't mean that this etchant slows the step."}, {"for": ["H₃O⁺ (hydrolysis)"], "about": "H₃O⁺ has to stay beside the bond, and one of its own few waters attacks, so its barrier is probably higher than in a bath. "}, {"for": ["HF with H₃O⁺", "F⁻ with NH₄⁺", "HF₂⁻ with NH₄⁺", "OH⁻ with N(CH₃)₄⁺", "H₂O₂ with HF, as an oxidant", "H₂O₂ with F⁻, as an oxidant", "H₂O₂ with NH₃, as an oxidant", "H₂O₂ with HCl, as an oxidant", "peracetic acid with HF, as an oxidant", "H₂SO₅, as an oxidant"], "about": "The etchant's parts start together, and the cost of bringing them together from a dilute bath is left out."}, {"for": ["H₂O₂, as an oxidant", "HO₂⁻, as an oxidant", "peracetic acid, as an oxidant", "H₂O₂ with HF, as an oxidant", "H₂O₂ with F⁻, as an oxidant", "H₂O₂ with NH₃, as an oxidant", "H₂O₂ with HCl, as an oxidant", "peracetic acid with HF, as an oxidant", "H₂SO₅, as an oxidant"], "about": "In our oxidations by peroxides, ωB97M-V is on average 14 kJ/mol (about 12% of the barrier) above CCSD(T) at 100 highest saddles whose O–O is over 1.7 Å, by up to 49, but on average level with it at 292 shorter ones. So a barrier with a long O–O is probably too high, and its choice between two mechanisms with unlike O–O lengths is unreliable."}, {"for": ["H₂O₂, as an oxidant", "HO₂⁻, as an oxidant", "peracetic acid, as an oxidant", "H₂O₂ with HF, as an oxidant", "H₂O₂ with F⁻, as an oxidant", "H₂O₂ with NH₃, as an oxidant", "H₂O₂ with HCl, as an oxidant", "peracetic acid with HF, as an oxidant", "H₂SO₅, as an oxidant", "ClO⁻, as an oxidant"], "about": "The products' complex is the lowest oxidised form that was found, which may lie further steps beyond the last saddle."}, {"for": ["ClO⁻, as an oxidant"], "about": "The search sought only the transfer of the oxidant's O, and not of its Cl, which may be much faster."}], "members": [{"member": "water", "ωB97M-V": 99.2, "PBE0-D3(BJ)": 96.1, "r²SCAN-D4": 87.8, "LC-ωPBE-D3(BJ)": 112.7, "CCSD(T)": 115.0, "ωB97M-V in C-PCM": 114.6}, {"member": "OH⁻", "ωB97M-V": 41.1, "PBE0-D3(BJ)": 43.8, "r²SCAN-D4": 37.4, "LC-ωPBE-D3(BJ)": 45.7, "CCSD(T)": 45.8, "ωB97M-V in C-PCM": 44.5}, {"member": "H₃O⁺ (hydrolysis)", "PBE0-D3(BJ)": 167.7, "r²SCAN-D4": 157.9, "LC-ωPBE-D3(BJ)": 184.6, "CCSD(T)": 185.0, "ωB97M-V in C-PCM": 202.8}, {"member": "HF", "ωB97M-V": 102.9, "PBE0-D3(BJ)": 106.4, "r²SCAN-D4": 94.1, "LC-ωPBE-D3(BJ)": 121.4, "CCSD(T)": 111.9, "ωB97M-V in C-PCM": 114.2}, {"member": "F⁻", "ωB97M-V": 51.2, "PBE0-D3(BJ)": 59.4, "r²SCAN-D4": 43.9, "LC-ωPBE-D3(BJ)": 74.3, "CCSD(T)": 63.4, "ωB97M-V in C-PCM": 45.8}, {"member": "HF₂⁻", "ωB97M-V": 53.0, "PBE0-D3(BJ)": 60.3, "r²SCAN-D4": 39.6, "LC-ωPBE-D3(BJ)": 77.1, "CCSD(T)": 69.9, "ωB97M-V in C-PCM": 57.6}, {"member": "HF with H₃O⁺", "ωB97M-V": 135.5, "PBE0-D3(BJ)": 142.3, "r²SCAN-D4": 130.1, "LC-ωPBE-D3(BJ)": 157.6, "CCSD(T)": 143.9, "ωB97M-V in C-PCM": 163.9}, {"member": "F⁻ with NH₄⁺", "ωB97M-V": 65.5, "PBE0-D3(BJ)": 72.0, "r²SCAN-D4": 60.8, "LC-ωPBE-D3(BJ)": 88.1, "CCSD(T)": 77.4, "ωB97M-V in C-PCM": 65.6}, {"member": "HF₂⁻ with NH₄⁺", "ωB97M-V": 48.8, "PBE0-D3(BJ)": 59.6, "r²SCAN-D4": 40.4, "LC-ωPBE-D3(BJ)": 69.2, "CCSD(T)": 62.5, "ωB97M-V in C-PCM": 63.0}, {"member": "water, helped by H₃PO₄", "ωB97M-V": 118.5, "PBE0-D3(BJ)": 114.8, "r²SCAN-D4": 105.2, "LC-ωPBE-D3(BJ)": 130.4, "ωB97M-V in C-PCM": 130.7}, {"member": "water, helped by NH₃", "ωB97M-V": 43.3, "PBE0-D3(BJ)": 44.2, "r²SCAN-D4": 35.5, "LC-ωPBE-D3(BJ)": 58.3, "CCSD(T)": 56.2, "ωB97M-V in C-PCM": 47.9}, {"member": "OH⁻ with N(CH₃)₄⁺", "ωB97M-V": 33.0, "PBE0-D3(BJ)": 35.0, "r²SCAN-D4": 32.8, "LC-ωPBE-D3(BJ)": 35.9, "ωB97M-V in C-PCM": 34.4}, {"member": "NH₂O⁻", "ωB97M-V": 46.3, "PBE0-D3(BJ)": 48.4, "r²SCAN-D4": 45.1, "LC-ωPBE-D3(BJ)": 49.0, "CCSD(T)": 51.4, "ωB97M-V in C-PCM": 51.7}, {"member": "H₂O₂, as an oxidant", "ωB97M-V": 63.0, "PBE0-D3(BJ)": 47.7, "r²SCAN-D4": 27.5, "LC-ωPBE-D3(BJ)": 80.8, "CCSD(T)": 65.4, "ωB97M-V in C-PCM": 73.1}, {"member": "HO₂⁻, as an oxidant", "ωB97M-V": 43.5, "PBE0-D3(BJ)": 50.0, "r²SCAN-D4": 40.8, "LC-ωPBE-D3(BJ)": 50.6, "CCSD(T)": 55.3, "ωB97M-V in C-PCM": 45.1}, {"member": "peracetic acid, as an oxidant", "ωB97M-V": 52.5, "PBE0-D3(BJ)": 39.0, "r²SCAN-D4": 27.9, "LC-ωPBE-D3(BJ)": 71.8, "ωB97M-V in C-PCM": 63.3}, {"member": "H₂O₂ with HF, as an oxidant", "ωB97M-V": 65.3, "PBE0-D3(BJ)": 50.1, "r²SCAN-D4": 28.1, "LC-ωPBE-D3(BJ)": 81.7, "CCSD(T)": 65.3, "ωB97M-V in C-PCM": 76.3}, {"member": "H₂O₂ with F⁻, as an oxidant", "ωB97M-V": 47.7, "PBE0-D3(BJ)": 42.5, "LC-ωPBE-D3(BJ)": 72.8, "ωB97M-V in C-PCM": 49.1}, {"member": "H₂O₂ with NH₃, as an oxidant", "ωB97M-V": 33.1, "PBE0-D3(BJ)": 36.2, "r²SCAN-D4": 29.5, "LC-ωPBE-D3(BJ)": 39.7, "CCSD(T)": 40.9, "ωB97M-V in C-PCM": 37.7}, {"member": "H₂O₂ with HCl, as an oxidant", "ωB97M-V": 64.1, "PBE0-D3(BJ)": 55.9, "r²SCAN-D4": 36.9, "LC-ωPBE-D3(BJ)": 76.2, "CCSD(T)": 67.1, "ωB97M-V in C-PCM": 73.1}, {"member": "peracetic acid with HF, as an oxidant", "ωB97M-V": 50.8, "PBE0-D3(BJ)": 38.9, "r²SCAN-D4": 21.6, "LC-ωPBE-D3(BJ)": 67.1, "ωB97M-V in C-PCM": 60.1}, {"member": "H₂SO₅, as an oxidant", "ωB97M-V": 73.1, "PBE0-D3(BJ)": 62.5, "r²SCAN-D4": 48.1, "LC-ωPBE-D3(BJ)": 87.4, "ωB97M-V in C-PCM": 88.7}, {"member": "ClO⁻, as an oxidant", "ωB97M-V": 37.9, "PBE0-D3(BJ)": 44.2, "r²SCAN-D4": 36.5, "LC-ωPBE-D3(BJ)": 44.2, "CCSD(T)": 53.5, "ωB97M-V in C-PCM": 34.3}]}, {"quantity": "the free energy of the whole reaction with the neutral reagent, between separate molecules with no explicit water at 25 °C, in kJ/mol", "methods_and_checks": ["Each cluster is a free molecule, whose name gives the bond that breaks after a dash, or as atoms 1 and 2 of its SMILES, and one step's rate isn't a film's etch rate. The functionals' values are def2-TZVPD single points by PySCF 2.15.1, in SMD water unless another continuum is named, on B3LYP-D4's structures, which a learned potential proposed, and with B3LYP-D4's vibrations. Any CCSD(T) is Psi4 1.11's DLPNO, with MP2's correction to the basis limit and ωB97M-V's solvation. The separate reactants are the cluster alone, and the etchant with its waters, each at 1 mol/L but for water, which is pure.", "Against eight measured equilibria, ωB97M-V's net reactions are 28 kJ/mol (109%) too favourable for the four in which HF replaces a borate's OH, and 6 (47%) off on average for the rest.", {"for": ["HF"], "about": "Against the NBS tables (Wagman et al., J. Phys. Chem. Ref. Data 11, Suppl. 2, 1982), ωB97M-V in SMD hydrates a lone HF 14 kJ/mol (43%) too weakly, and a water 4 kJ/mol (16%) too strongly, which by itself makes the side with HF too high."}], "members": [{"member": "water", "ωB97M-V": -119.7, "PBE0-D3(BJ)": -102.6, "r²SCAN-D4": -118.1, "LC-ωPBE-D3(BJ)": -106.5, "CCSD(T)": -119.0, "ωB97M-V in C-PCM": -124.4}, {"member": "HF", "ωB97M-V": -131.4, "PBE0-D3(BJ)": -113.3, "r²SCAN-D4": -132.9, "LC-ωPBE-D3(BJ)": -116.1, "CCSD(T)": -133.4, "ωB97M-V in C-PCM": -133.7}, {"member": "H₂O₂, as an oxidant", "ωB97M-V": -533.8, "PBE0-D3(BJ)": -510.5, "r²SCAN-D4": -526.3, "LC-ωPBE-D3(BJ)": -523.2, "CCSD(T)": -548.0, "ωB97M-V in C-PCM": -536.7}, {"member": "peracetic acid, as an oxidant", "ωB97M-V": -537.2, "PBE0-D3(BJ)": -511.5, "r²SCAN-D4": -520.2, "LC-ωPBE-D3(BJ)": -527.6, "CCSD(T)": -548.6, "ωB97M-V in C-PCM": -538.1}, {"member": "H₂SO₅, as an oxidant", "ωB97M-V": -556.0, "PBE0-D3(BJ)": -532.5, "r²SCAN-D4": -540.9, "LC-ωPBE-D3(BJ)": -548.9, "CCSD(T)": -567.8, "ωB97M-V in C-PCM": -557.9}], "agreement": {"margin": 4.0, "all methods": {"on_each_member's_sign": {"agree": 5, "disagree": 0}, "on_each_pair's_order": {"agree": 9, "disagree": 1}}, "PBE0-D3(BJ) against ωB97M-V": {"on_each_member's_sign": {"agree": 5, "disagree": 0}, "on_each_pair's_order": {"agree": 9, "disagree": 0, "too_close_to_tell": 1}, "mean_difference": 21.5, "mean_absolute_difference_as_percent_of_the_mean_size": 5.7, "mean_absolute_difference_in_changes_between_members_as_percent_of_their_mean_size": 1.8}, "r²SCAN-D4 against ωB97M-V": {"on_each_member's_sign": {"agree": 5, "disagree": 0}, "on_each_pair's_order": {"agree": 9, "disagree": 0, "too_close_to_tell": 1}, "mean_difference": 7.94, "mean_absolute_difference_as_percent_of_the_mean_size": 2.3, "mean_absolute_difference_in_changes_between_members_as_percent_of_their_mean_size": 4.0}, "LC-ωPBE-D3(BJ) against ωB97M-V": {"on_each_member's_sign": {"agree": 5, "disagree": 0}, "on_each_pair's_order": {"agree": 9, "disagree": 0, "too_close_to_tell": 1}, "mean_difference": 11.2, "mean_absolute_difference_as_percent_of_the_mean_size": 3.0, "mean_absolute_difference_in_changes_between_members_as_percent_of_their_mean_size": 1.6}, "CCSD(T) against ωB97M-V": {"on_each_member's_sign": {"agree": 5, "disagree": 0}, "on_each_pair's_order": {"agree": 9, "disagree": 0, "too_close_to_tell": 1}, "mean_difference": -7.74, "mean_absolute_difference_as_percent_of_the_mean_size": 2.1, "mean_absolute_difference_in_changes_between_members_as_percent_of_their_mean_size": 3.1}, "ωB97M-V in C-PCM against ωB97M-V": {"on_each_member's_sign": {"agree": 5, "disagree": 0}, "on_each_pair's_order": {"agree": 9, "disagree": 0, "too_close_to_tell": 1}, "mean_difference": -2.54, "mean_absolute_difference_as_percent_of_the_mean_size": 0.7, "mean_absolute_difference_in_changes_between_members_as_percent_of_their_mean_size": 0.7}}}]}